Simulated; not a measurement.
{"material": "amorphous SiO₂/largely crystalline HfO₂ with an oxide layer of 50% Ta and 50% V", "family": "dipole layers between amorphous silica and largely crystalline hafnia", "design": {"dopant": "Ta", "codopant": "V", "share": 50}, "added_cations_1e14_per_cm2": {"Ta": 3.63, "V": 3.63}, "method": "Learned potentials made this structure. NEP89 quenched the two films, and PET-MAD relaxed them, and then, with every mass set to 25 u, melted the middle of the stack at 5000 K, held it at 3200 K for 4.5 ps, cooled it to 1400 K in 9 ps and then to 100 K, and relaxed it. r²SCAN at 500 eV (PAW, Γ point, dipole correction) then relaxed it for up to 12 steps, towards 0.12 eV/Å. Atoms tagged 0 stayed where the potentials put them, and those tagged 2 moved as one body. The undoped stacks' and crystalline oxides' values were calculated beforehand in the DFT code, with the same PAW files. A threshold shift is the vacuum step of a blank, which is the same stack with a layer of HfO₂, less this stack's.", "check_against_measurements": "This method missed its check: for six elements, differences between mean shifts were 0.32 V off, where 0.25 was allowed and predicting no change gives 0.44. That supports a large change's direction, and not its size. The other quantities are unchecked. No measured shift was compared for V.", "limits": "There is no silicon channel, gate metal or fixed charge, and the layer was put at the interface by hand. The potentials have no explicit long-range electrostatics. PET-MAD's energies favour large dipoles more than r²SCAN's do, so it probably exaggerates differences between layers. The slab's free faces can set its gap. The melt's height is fixed by an assumed volume for each oxide, which the added thickness mostly repeats.", "note": "This is one small glass. Its step scatters from glass to glass by 0.6 to 1.2 V, depending on the layer, so only the mean of many is a prediction. A state's shares are as the DFT code divides it among the atoms, and another division would give other shares.", "zero_of_the_shifts": "The blank only adds HfO₂ to HfO₂, which should shift nothing, yet its vacuum step lies 0.26 ± 0.05 V from that of the stack with no layer, for an unknown cause. So the zero of these shifts is unsure by about that much, and those from the blank were mostly more negative than the measured ones.", "threshold_shift_of_all_cells_V": {"mean": -0.324, "standard_error": 0.056, "cells": 124, "mean_from_the_stack_with_no_layer": -0.07}, "r2SCAN": {"vacuum_step_hafnia_less_silica_eV": -1.017, "slab_gap_eV": 2.051, "highest_filled_state_shares": {"O": 0.96, "Si": 0.0, "Hf": 0.04, "V": 0.0, "Ta": 0.0}, "lowest_empty_state_shares": {"O": 0.29, "Si": 0.0, "Hf": 0.01, "V": 0.66, "Ta": 0.04}, "threshold_shift_V": -0.808, "largest_force_left_eV_per_angstrom": 0.09, "dopants": {"Ta": {"effective_coordination_number": 4.65, "oxygen_bond_angstrom": 1.919, "share_of_its_oxygens_on_Si": 0.11, "share_of_its_oxygens_on_Hf": 0.68}, "V": {"effective_coordination_number": 3.91, "oxygen_bond_angstrom": 1.702, "share_of_its_oxygens_on_Si": 0.2, "share_of_its_oxygens_on_Hf": 0.47}}, "Si_O_Si_bridges": 43, "oxygens_on_one_Si": 10, "O_O_bonds": 0}, "structure_from_the_learned_potentials": {"cell_angstrom": [10.5, 10.5, 30.0], "elements": "O Si O O O O O O Si Si O O O Si O O O Si O O Si O O O Si Si O Si Si Si Si O O O O O O Si Si O Si O Si O O O O O Si Si O O O Si O O O Si O O Si O Si O O Si Si O O O O O Hf O O O Hf O O O O O O O O O Hf O Hf O O O O O O O Hf O O O O O Hf O Hf O O O Hf O Hf Hf Hf O O O Hf O Hf Hf O O O Hf Hf O Hf O Hf O O Hf O O O Hf O Hf Hf Hf O Hf O O O O V Ta O O O V Ta O O O V O O O O O O Ta Ta O O O O V O O", "tags": "1100001100011111010100011011000110001000100101011100010010010101011010002121112222112222121221221112211112122222121211112112212221221111121221111111111111111111111111111111", "positions_angstrom": [[0.619, 3.748, 12.104], [0.644, 1.333, 9.328], [7.84, 9.416, 5.782], [8.157, 5.403, 7.571], [1.144, 0.239, 6.028], [3.814, 4.537, 5.769], [7.575, 9.004, 10.51], [6.503, 0.821, 9.931], [5.002, 1.686, 6.304], [2.759, 5.348, 6.732], [5.724, 2.92, 5.558], [1.651, 9.289, 12.199], [5.042, 8.966, 10.31], [1.294, 8.153, 11.061], [5.745, 4.773, 12.39], [6.759, 7.24, 12.376], [7.448, 3.324, 9.08], [9.821, 3.656, 11.095], [1.737, 1.59, 8.151], [1.005, 6.743, 11.865], [8.158, 5.497, 5.944], [0.932, 2.723, 5.83], [3.029, 6.828, 6.15], [9.375, 4.797, 9.962], [7.799, 8.453, 12.065], [9.995, 9.21, 8.834], [10.382, 8.525, 10.284], [2.022, 3.19, 12.661], [6.322, 9.556, 6.348], [4.019, 7.942, 6.766], [8.679, 4.283, 8.621], [4.876, 6.172, 10.214], [9.223, 5.197, 12.227], [1.177, 5.092, 6.631], [6.14, 9.698, 7.966], [0.122, 8.522, 5.786], [8.59, 2.738, 11.699], [4.744, 5.787, 8.628], [5.435, 4.437, 6.013], [9.903, 0.354, 8.884], [6.348, 5.955, 13.289], [5.652, 0.36, 5.688], [0.051, 3.935, 6.408], [5.357, 6.42, 14.501], [9.838, 3.474, 7.803], [5.228, 3.066, 10.366], [8.956, 8.503, 7.822], [3.189, 3.93, 11.801], [1.237, 0.36, 12.018], [6.172, 2.296, 9.267], [4.578, 7.365, 8.202], [5.369, 8.294, 5.934], [9.338, 4.465, 5.454], [4.178, 7.628, 10.729], [8.583, 6.984, 5.543], [2.973, 9.179, 6.675], [0.037, 2.594, 10.049], [1.333, 9.26, 6.632], [5.412, 1.902, 7.849], [4.027, 7.542, 12.352], [9.041, 8.372, 6.2], [2.639, 7.837, 10.203], [1.845, 1.586, 6.531], [9.22, 7.852, 12.625], [5.596, 4.886, 7.575], [4.781, 3.555, 11.864], [6.314, 9.724, 9.63], [3.397, 1.702, 6.121], [1.485, 0.505, 10.428], [3.217, 5.222, 8.314], [0.969, 8.95, 8.189], [6.674, 5.241, 5.314], [6.44, 7.781, 24.26], [6.17, 0.656, 16.35], [10.396, 6.042, 24.633], [4.084, 9.6, 20.979], [8.731, 0.837, 20.012], [3.52, 7.378, 18.857], [2.338, 9.539, 24.68], [5.143, 9.53, 24.629], [2.657, 4.283, 22.856], [10.438, 4.294, 22.67], [2.865, 9.402, 17.283], [7.624, 5.466, 14.198], [2.339, 6.033, 24.674], [7.913, 0.784, 22.869], [6.439, 0.782, 24.256], [7.585, 9.535, 24.686], [4.393, 0.192, 17.255], [10.444, 0.785, 22.673], [3.991, 6.037, 21.036], [10.389, 2.546, 24.624], [2.663, 0.784, 22.865], [8.779, 7.345, 18.725], [5.194, 7.775, 22.671], [7.916, 7.788, 22.875], [8.638, 1.473, 13.161], [1.022, 7.396, 17.186], [1.994, 3.67, 14.227], [5.186, 4.28, 22.663], [2.333, 2.538, 24.675], [6.567, 6.038, 17.384], [4.961, 0.853, 20.504], [9.252, 9.604, 20.948], [5.205, 2.286, 14.958], [10.446, 7.8, 22.68], [9.229, 3.111, 14.263], [7.91, 4.29, 22.863], [3.777, 6.032, 23.146], [7.58, 2.535, 24.675], [9.028, 6.038, 23.159], [1.189, 4.287, 24.253], [3.903, 7.865, 14.279], [5.192, 0.777, 22.668], [1.798, 4.475, 19.791], [5.142, 6.026, 24.625], [4.706, 7.816, 20.295], [6.79, 1.288, 13.998], [2.089, 6.096, 18.473], [7.618, 5.514, 19.139], [5.138, 2.533, 24.622], [3.958, 2.512, 21.044], [0.422, 2.25, 16.033], [1.195, 7.788, 24.263], [1.19, 0.787, 24.258], [9.249, 4.438, 18.956], [3.779, 9.534, 23.152], [7.585, 6.031, 24.684], [9.023, 2.539, 23.15], [9.485, 2.516, 20.925], [10.395, 9.546, 24.644], [3.773, 2.534, 23.145], [9.513, 1.498, 18.173], [2.037, 8.54, 14.814], [5.514, 9.276, 18.532], [10.417, 4.257, 20.495], [4.239, 1.377, 18.732], [6.435, 4.282, 24.251], [9.824, 7.711, 20.464], [9.032, 9.538, 23.164], [2.664, 7.786, 22.868], [4.28, 4.284, 20.184], [8.19, 9.92, 18.547], [0.971, 7.025, 19.88], [7.633, 9.696, 13.119], [9.329, 4.623, 16.341], [8.198, 4.145, 15.198], [4.852, 5.566, 16.612], [3.745, 1.295, 15.762], [7.372, 8.626, 16.217], [6.574, 7.308, 19.778], [1.563, 8.777, 16.443], [6.903, 10.043, 14.99], [9.072, 5.918, 21.014], [6.86, 1.128, 20.234], [10.23, 0.512, 12.572], [9.947, 0.994, 16.617], [4.571, 4.09, 15.588], [5.161, 9.328, 14.65], [0.338, 10.022, 16.728], [4.8, 2.467, 13.042], [6.191, 4.354, 19.819], [3.619, 6.866, 16.152], [0.658, 4.18, 15.479], [7.234, 8.472, 18.13], [2.109, 1.555, 12.693], [8.787, 0.544, 15.383], [3.996, 4.905, 18.209], [1.596, 4.829, 16.848], [10.13, 6.366, 12.866], [6.956, 3.28, 15.863], [0.213, 5.783, 14.415]]}, "structure_after_r2SCAN": {"cell_angstrom": [10.5, 10.5, 30.0], "elements": "O Si O O O O O O Si Si O O O Si O O O Si O O Si O O O Si Si O Si Si Si Si O O O O O O Si Si O Si O Si O O O O O Si Si O O O Si O O O Si O O Si O Si O O Si Si O O O O O Hf O O O Hf O O O O O O O O O Hf O Hf O O O O O O O Hf O O O O O Hf O Hf O O O Hf O Hf Hf Hf O O O Hf O Hf Hf O O O Hf Hf O Hf O Hf O O Hf O O O Hf O Hf Hf Hf O Hf O O O O V Ta O O O V Ta O O O V O O O O O O Ta Ta O O O O V O O", "tags": "1100001100011111010100011011000110001000100101011100010010010101011010002121112222112222121221221112211112122222121211112112212221221111121221111111111111111111111111111111", "positions_angstrom": [[0.642, 3.776, 12.068], [0.643, 1.334, 9.323], [7.84, 9.416, 5.782], [8.157, 5.403, 7.571], [1.144, 0.239, 6.028], [3.814, 4.537, 5.769], [7.609, 9.034, 10.476], [6.498, 0.837, 9.93], [5.002, 1.686, 6.304], [2.759, 5.348, 6.732], [5.724, 2.92, 5.558], [1.676, 9.319, 12.185], [5.068, 8.978, 10.308], [1.319, 8.189, 11.041], [5.749, 4.841, 12.354], [6.763, 7.299, 12.338], [7.448, 3.324, 9.08], [9.843, 3.679, 11.074], [1.737, 1.59, 8.151], [1.029, 6.775, 11.837], [8.158, 5.497, 5.944], [0.932, 2.723, 5.83], [3.029, 6.828, 6.15], [9.385, 4.816, 9.949], [7.815, 8.498, 12.036], [9.995, 9.21, 8.834], [10.396, 8.543, 10.282], [2.05, 3.232, 12.622], [6.322, 9.556, 6.348], [4.019, 7.942, 6.766], [8.679, 4.283, 8.621], [4.876, 6.181, 10.208], [9.262, 5.232, 12.21], [1.177, 5.092, 6.631], [6.14, 9.698, 7.966], [0.122, 8.522, 5.786], [8.602, 2.781, 11.677], [4.744, 5.787, 8.628], [5.435, 4.437, 6.013], [9.903, 0.354, 8.884], [6.338, 6.025, 13.261], [5.652, 0.36, 5.688], [0.051, 3.935, 6.408], [5.351, 6.504, 14.463], [9.838, 3.474, 7.803], [5.234, 3.105, 10.344], [8.956, 8.503, 7.822], [3.196, 3.99, 11.749], [1.262, 0.392, 12.007], [6.168, 2.306, 9.263], [4.578, 7.365, 8.202], [5.369, 8.294, 5.934], [9.338, 4.465, 5.454], [4.187, 7.649, 10.704], [8.583, 6.984, 5.543], [2.973, 9.179, 6.675], [0.039, 2.6, 10.037], [1.333, 9.26, 6.632], [5.412, 1.902, 7.849], [4.023, 7.573, 12.321], [9.041, 8.372, 6.2], [2.653, 7.876, 10.168], [1.845, 1.586, 6.531], [9.233, 7.898, 12.603], [5.596, 4.886, 7.575], [4.785, 3.623, 11.831], [6.327, 9.741, 9.619], [3.397, 1.702, 6.121], [1.494, 0.513, 10.414], [3.217, 5.222, 8.314], [0.969, 8.95, 8.189], [6.674, 5.241, 5.314], [6.322, 7.896, 24.158], [6.157, 0.745, 16.269], [10.278, 6.157, 24.531], [4.0, 9.708, 20.867], [8.632, 0.934, 19.928], [3.438, 7.504, 18.782], [2.22, 9.653, 24.578], [5.025, 9.645, 24.528], [2.539, 4.398, 22.754], [10.319, 4.409, 22.568], [2.778, 9.516, 17.226], [7.626, 5.523, 14.14], [2.221, 6.147, 24.572], [7.794, 0.899, 22.767], [6.32, 0.896, 24.154], [7.466, 9.65, 24.584], [4.356, 0.256, 17.163], [10.325, 0.9, 22.571], [3.901, 6.164, 20.943], [10.271, 2.66, 24.522], [2.544, 0.898, 22.763], [8.735, 7.435, 18.648], [5.075, 7.89, 22.569], [7.797, 7.903, 22.773], [8.647, 1.511, 13.128], [0.988, 7.466, 17.141], [2.029, 3.732, 14.181], [5.068, 4.395, 22.562], [2.214, 2.652, 24.573], [6.536, 6.173, 17.335], [4.866, 0.967, 20.42], [9.149, 9.708, 20.864], [5.227, 2.37, 14.928], [10.327, 7.914, 22.578], [9.249, 3.172, 14.206], [7.791, 4.404, 22.761], [3.659, 6.147, 23.045], [7.462, 2.649, 24.573], [8.909, 6.153, 23.057], [1.071, 4.402, 24.151], [3.872, 7.927, 14.238], [5.074, 0.892, 22.566], [1.728, 4.534, 19.714], [5.024, 6.141, 24.523], [4.651, 7.929, 20.199], [6.783, 1.357, 13.914], [2.043, 6.178, 18.44], [7.586, 5.614, 19.106], [5.02, 2.648, 24.52], [3.856, 2.613, 20.947], [0.442, 2.324, 16.015], [1.077, 7.903, 24.161], [1.071, 0.902, 24.156], [9.2, 4.54, 18.855], [3.66, 9.648, 23.05], [7.467, 6.146, 24.582], [8.904, 2.653, 23.048], [9.37, 2.634, 20.828], [10.276, 9.661, 24.542], [3.655, 2.649, 23.043], [9.414, 1.587, 18.09], [2.0, 8.611, 14.77], [5.452, 9.303, 18.37], [10.347, 4.364, 20.407], [4.186, 1.444, 18.624], [6.317, 4.397, 24.15], [9.749, 7.815, 20.394], [8.913, 9.653, 23.062], [2.545, 7.901, 22.766], [4.263, 4.396, 20.16], [8.102, 10.003, 18.478], [0.871, 7.046, 19.839], [7.634, 9.759, 13.068], [9.375, 4.71, 16.27], [8.235, 4.216, 15.142], [4.826, 5.666, 16.591], [3.739, 1.382, 15.677], [7.402, 8.704, 16.109], [6.53, 7.424, 19.713], [1.498, 8.856, 16.386], [6.869, 10.105, 14.923], [8.95, 6.021, 20.914], [6.763, 1.224, 20.135], [10.258, 0.558, 12.561], [9.914, 1.084, 16.558], [4.613, 4.166, 15.584], [5.125, 9.394, 14.614], [0.248, 10.082, 16.69], [4.791, 2.556, 13.024], [6.162, 4.442, 19.76], [3.596, 6.957, 16.096], [0.703, 4.235, 15.441], [7.199, 8.53, 18.027], [2.139, 1.598, 12.657], [8.772, 0.657, 15.315], [3.973, 5.027, 18.19], [1.65, 4.897, 16.791], [10.153, 6.416, 12.839], [7.011, 3.351, 15.833], [0.251, 5.854, 14.379]]}, "run_times": ["melt and quench of 2 cells with the learned potential PET-MAD, 64 runs (172 atoms): 1,992 to 7,139 s each on 4 vCPUs (AMD EPYC, Intel Xeon).", "r²SCAN relaxation, 128 runs (172 atoms): 123 to 1,000 s each on 16 vCPUs (AMD EPYC, Intel Xeon).", "HSE06 single point, 4 runs (172 atoms): 624 to 1,039 s each on 16 vCPUs (AMD EPYC, Intel Xeon)."]}